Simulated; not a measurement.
{"series": "Core levels after a step on amorphous SiO₂ with 4.1 OH per nm²: first MF₄ binds at O–H and loses F as HF; and in this step the grafted group loses F as HF to another O–H", "what_changes": "the central atom M", "about": "These values are gathered from the members' own records, and the series may have further members that aren't given here. A pair of members is compared in the methods that have both. The methods disagree on it if two put it in opposite orders, each by more than any stated margin, and it's otherwise too close to tell if one is within that margin. Signs are counted likewise. A percentage is null where the mean size is within the margin. Agreement between methods doesn't show that they're right.", "quantities": [{"quantity": "F 1s binding energy from the clean face's vacuum level, in eV", "methods_and_checks": ["Plane-wave PAW DFT in VASP 6.6.1, as the difference of total energies with and without a core hole, corrected on a surface for the hole's periodic images. Each functional takes the same structure, which r²SCAN+rVV10 in our DFT code relaxed, mostly from a learned potential's proposal. Each element's binding energies are tied to one measured line, so the functionals' agreement on their size shows little, and it's their changes between members that test them. The runs have a frozen core, and on our test molecules r²SCAN's 2p shifts of Al, Si, P and S were on average 6 to 7% larger than all-electron PySCF's, by up to 0.6 eV, and some metals' were off by as large a share or more. A small shift whose initial- and final-state parts nearly cancel can be off by a larger one. A member with unlike atoms of an element gives the sort that its note names. Unless the quantity names an element, that atom can be of another element from one member to the next, as the one that binds comes first. Outside metals each face has its own zero, its vacuum level, so a change of binding energy between faces includes that of their potentials, and spectra wouldn't show it as it stands. Members can differ in their site and coverage, and their own records have the known errors."], "members": [{"member": "Ge", "note": "1s of F in F2Ge, bonded to Ge; its sort is unchecked against measurements", "r²SCAN": 692.76, "HSE06": 692.78, "PBEsol": 692.71}, {"member": "Si", "note": "1s of F in F2Si, bonded to Si; its sort is unchecked against measurements", "r²SCAN": 693.3, "HSE06": 693.27, "PBEsol": 693.22}], "agreement": {"margin": 0.1, "all methods": {"on_each_member's_sign": {"agree": 2, "disagree": 0}, "on_each_pair's_order": {"agree": 1, "disagree": 0}}, "HSE06 against r²SCAN": {"on_each_member's_sign": {"agree": 2, "disagree": 0}, "on_each_pair's_order": {"agree": 1, "disagree": 0}, "mean_difference": -0.005, "mean_absolute_difference_as_percent_of_the_mean_size": 0.0, "mean_absolute_difference_in_changes_between_members_as_percent_of_their_mean_size": 9.3}, "PBEsol against r²SCAN": {"on_each_member's_sign": {"agree": 2, "disagree": 0}, "on_each_pair's_order": {"agree": 1, "disagree": 0}, "mean_difference": -0.065, "mean_absolute_difference_as_percent_of_the_mean_size": 0.0, "mean_absolute_difference_in_changes_between_members_as_percent_of_their_mean_size": 5.6}}}, {"quantity": "shift from the substrate's own line, of a surface atom that the species has changed, in eV", "methods_and_checks": ["Plane-wave PAW DFT in VASP 6.6.1, as the difference of total energies with and without a core hole, corrected on a surface for the hole's periodic images. Each functional takes the same structure, which r²SCAN+rVV10 in our DFT code relaxed, mostly from a learned potential's proposal. Each element's binding energies are tied to one measured line, so the functionals' agreement on their size shows little, and it's their changes between members that test them. The runs have a frozen core, and on our test molecules r²SCAN's 2p shifts of Al, Si, P and S were on average 6 to 7% larger than all-electron PySCF's, by up to 0.6 eV, and some metals' were off by as large a share or more. A small shift whose initial- and final-state parts nearly cancel can be off by a larger one. A member with unlike atoms of an element gives the sort that its note names. Unless the quantity names an element, that atom can be of another element from one member to the next, as the one that binds comes first. Outside metals each face has its own zero, its vacuum level, so a change of binding energy between faces includes that of their potentials, and spectra wouldn't show it as it stands. Members can differ in their site and coverage, and their own records have the known errors."], "members": [{"member": "Ge", "note": "1s of surface O bonded to Si, and to Ge of the species; its sort is unchecked against measurements", "r²SCAN": 0.37, "HSE06": 0.4, "PBEsol": 0.39}, {"member": "Si", "note": "1s of surface O bonded to Si, and to Si of the species; its sort is unchecked against measurements", "r²SCAN": 0.68, "HSE06": 0.71, "PBEsol": 0.69}], "agreement": {"margin": 0.1, "all methods": {"on_each_member's_sign": {"agree": 2, "disagree": 0}, "on_each_pair's_order": {"agree": 1, "disagree": 0}}, "HSE06 against r²SCAN": {"on_each_member's_sign": {"agree": 2, "disagree": 0}, "on_each_pair's_order": {"agree": 1, "disagree": 0}, "mean_difference": 0.03, "mean_absolute_difference_as_percent_of_the_mean_size": 5.7, "mean_absolute_difference_in_changes_between_members_as_percent_of_their_mean_size": 0.0}, "PBEsol against r²SCAN": {"on_each_member's_sign": {"agree": 2, "disagree": 0}, "on_each_pair's_order": {"agree": 1, "disagree": 0}, "mean_difference": 0.015, "mean_absolute_difference_as_percent_of_the_mean_size": 2.9, "mean_absolute_difference_in_changes_between_members_as_percent_of_their_mean_size": 3.2}}}]}